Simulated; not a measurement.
{"formula": "Sc3Mg2Rh", "space_group": "Cmmm", "property": "optical response and colour of a metal", "method": {"name": "r²SCAN", "program": "dft", "known_error": "In our tests on 21 metals, its reflectance near 633 nm missed the measured one by 4 percentage points in the median, but by 19 to 28 in copper, TiN and AuAl₂, and in an earlier test by 38 in VN."}, "notes": ["The spectrum is that of independent particles, without local fields or spin–orbit coupling. The free electrons' damping isn't calculated, but taken as 0.1 eV. The transitions between bands are smeared by 0.1 eV, and their lifetimes, which would smooth peaks and dips, are left out.", "A reflectance is a flat surface's at normal incidence, and the colour is that of its mirror reflection in daylight. They and ε are means over polarisations. The film is free-standing and has that mean ε, and the sunlight is AM1.5G. The sphere is far smaller than the wavelength, and a value for a range is a mean over photon energy.", "The lowest plasmon is taken as the first energy at which ε₁ rises through zero with an ε₂ under 2, or under 5 if that zero is sharp. The strongest peak of energy loss can lie far higher. Over 8 eV ε₁ often grazes zero, so the plasmon can be many eV wide, and another zero could have counted. Its energy hasn't been tested against measurement."], "values": {"unscreened_plasma_energy_of_free_electrons_eV": 2.64, "least_unscreened_plasma_energy_over_polarisations_eV": 2.3, "polarisation_of_plasmon_and_onset": "along a", "lowest_plasmon_eV": 12.43, "interband_onset_eV": null, "reflectance_percent": {"450 nm": 43, "550 nm": 53, "633 nm": 58, "650 nm": 58}, "permittivity_at_633_nm": {"ε1": -5.7, "ε2": 16}, "interband_ε2": {"0.5 eV": 78, "0.75 eV": 45, "1 eV": 31, "1.25 eV": 27, "1.5 eV": 23, "2 eV": 15, "3 eV": 9.3, "5 eV": 7.8}, "plasmonic_quality_−ε1/ε2_at_633_nm": 0.35, "colour_CIELAB": {"L*": 78, "a*": -1, "b*": 10, "C*": 10}, "sunlight_absorbed_by_an_opaque_piece_percent": 42, "daylight_through_a_10_nm_film_percent": 32, "width_of_hyperbolic_range_eV": 0.0, "absorption_of_a_small_sphere_in_water_um2_per_um3": {"400 to 700 nm": 23, "700 to 1350 nm": 5.8}, "mean_interband_ε2_from_800_to_2500_nm": 37}, "structure": {"cell": {"a": 4.749, "b": 14.179, "c": 7.394}, "sites": [["Sc", "4k", 0, 0, 0.2756], ["Sc", "8n", 0, 0.3245, 0.2873], ["Mg", "2b", 0.5, 0, 0], ["Mg", "2c", 0.5, 0, 0.5], ["Mg", "4i", 0, 0.1658, 0], ["Rh", "4j", 0, 0.1594, 0.5]], "relaxed_in": "r²SCAN", "starting_structure": "a calculated one from the Alexandria database"}, "ground_state": {"method": "r²SCAN", "program": "dft", "energy_above_hull_meV_per_atom": 11, "magnetic_order": "none"}, "notes_on_the_results": {"notes": ["The free electrons' plasma energy is 2.64 eV (2.8 along a, 2.3 along b and 2.7 along c). The plasmon is given for light polarised along a, where the crystal conducts best. That polarisation's ε₁ first rises through zero at 2.91 eV, but with an ε₂ of 10 that is too damped to count as a plasmon. The lowest zero that is sharp, or has little loss, is the plasmon at 12.43 eV.", "For light polarised along a, the ε₂ of the transitions between bands is already over 1 at 0.3 eV, the lowest energy that is looked at, so no onset is given. A clear window, in which it stays under 1 just above the plasmon, is looked for only where the plasmon lies under 5 eV.", "At 633 nm, depending on the polarisation, it reflects 54% along a, 57% along b and 62% along c, a contrast of 8 points.", "The absorption of a small sphere of it in water has no strong, clear peak between 0.5 and 5 eV, but rises to 67 μm² per μm³ by 5 eV. The sphere's plasmon needs ε₁ near −3.5 and a small ε₂.", "From 2.91 eV to 4.03 eV, ε₁ is negative for one polarisation and positive for another. But to count as hyperbolic it has to be larger in size than ε₂ in both, and no such range is 0.05 eV wide. Within that stretch it comes nearest at 3.24 eV, where ε is −0.57 + 9.8i along a, −0.74 + 9.2i along b and 0.86 + 8.1i along c."]}, "run_times": {"this_property": ["r²SCAN single point with independent-particle optics (12 atoms, 216 k-points, 108-point k-mesh for the optics, 183 bands, k·p interpolation between the k-points): 1.9 min on 4 vCPUs (AMD EPYC)."]}}